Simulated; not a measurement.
{"formula": "Ca2Pd4ZnSb3", "space_group": "P-4m2", "property": "relaxed structure and formation energy", "method": {"name": "r²SCAN", "program": "dft", "known_error": "On compounds other than oxides and halides in our tests, it missed measured formation enthalpies by 0.06 eV per atom and volumes by 1.6% on average. Its competing phases and elements may have used any of our builds. Put on one zero, their energies agreed within 0.13 meV per atom in nine of ten, but about one magnetic run in fifty ended in another state."}, "notes": ["A learned potential took the relaxation's first steps, and DFT finished it. No distortion of lower symmetry was looked for, except any that an order of spins or orbitals brings, so the crystal may be unstable against one.", "The values with spin–orbit coupling rest on a further run, with no atom moved. All the others leave it out.", "The hull is built from a list of measured and predicted phases of these elements, in the same method. Most of those were relaxed by a learned potential and then loosely by DFT, which in a few left the potential's cell as it was.", "In our tests the cohesive energies of 22 transition metals missed by 0.4 eV per atom on average, and a compound carries its elements' errors in proportion.", "The states at the Fermi level are averaged over about 0.1 eV.", "A label such as Pd1 counts that element's sites, in the structure's order.", "Our list of phases has no other structure of this formula, so none was compared."], "values": {"formation_energy_eV_per_atom": -0.763, "energy_above_hull_meV_per_atom": 50, "cohesive_energy_eV_per_atom": 3.73, "band_gap_eV": 0.0, "states_at_fermi_level_per_eV_per_atom": 0.41, "unenhanced_sommerfeld_coefficient_mJ_per_K2_per_mol_of_atoms": 0.96, "density_g_per_cm3": 7.26, "volume_Å3_per_atom": 21.42, "magnetic_order": "none", "formation_energy_with_spin_orbit_eV_per_atom": -0.758, "band_gap_with_spin_orbit_eV": 0.0, "states_at_fermi_level_with_spin_orbit_per_eV_per_atom": 0.41, "dimensions_of_bonding": 3, "is_polar": false, "nearest_neighbours_Å": {"Pd–Sb": 2.58, "Pd–Zn": 2.6, "Ca–Sb": 3.37}, "neighbours": {"Ca": "6 Sb (4 at 3.37 and 2 at 3.53 Å), 8 Pd (4 at 3.45 and 4 at 3.46 Å) and 2 Zn at 3.53 Å [1 more Sb at 4.11 Å]", "Pd1 and Pd2": "4 Sb at 2.67 Å, 4 Pd at 3.15 Å and 4 Ca at 3.46 Å", "Pd3": "3 Sb (1 at 2.58 and 2 at 2.60 Å), 2 Zn at 2.60 Å and 4 Ca at 3.45 Å", "Zn": "4 Pd at 2.60 Å, 4 Sb at 3.15 Å and 4 Ca at 3.53 Å [distorted cuboctahedron]", "Sb1": "4 Pd at 2.60 Å, 4 Zn at 3.15 Å and 4 Ca at 3.53 Å", "Sb2": "5 Pd (1 at 2.58 and 4 at 2.67 Å) and 4 Ca at 3.37 Å"}, "lowest_mixture_of_other_formulas": [{"formula": "CaPdSb", "space_group": "Pnma", "share_of_atoms": 0.6, "formation_energy_eV_per_atom": -1.014, "structure_is_from": "the Materials Project"}, {"formula": "PdSb", "space_group": "P6_3/mmc", "share_of_atoms": 0.2, "formation_energy_eV_per_atom": -0.429, "structure_is_from": "the Materials Project"}, {"formula": "PdZn", "space_group": "P4/mmm", "share_of_atoms": 0.2, "formation_energy_eV_per_atom": -0.596, "structure_is_from": "the Materials Project"}], "energy_above_that_mixture_meV_per_atom": 50}, "structure": {"cell": {"a": 4.458, "c": 10.775}, "sites": [["Ca", "2g", 0, 0.5, 0.2458], ["Pd", "1a", 0, 0, 0], ["Pd", "1b", 0.5, 0.5, 0], ["Pd", "2g", 0, 0.5, 0.6247], ["Zn", "1c", 0.5, 0.5, 0.5], ["Sb", "1d", 0, 0, 0.5], ["Sb", "2g", 0, 0.5, 0.8642]], "relaxed_in": "r²SCAN", "before_relaxation": {"source": "a calculated one from the Alexandria database", "space_group": "P-4m2", "cell": {"a": 4.507, "c": 10.778}, "sites": [["Ca", "2g", 0, 0.5, 0.2449], ["Pd", "1a", 0, 0, 0], ["Pd", "1b", 0.5, 0.5, 0], ["Pd", "2g", 0, 0.5, 0.6248], ["Zn", "1c", 0.5, 0.5, 0.5], ["Sb", "1d", 0, 0, 0.5], ["Sb", "2g", 0, 0.5, 0.8651]]}}, "notes_on_the_results": {"notes": ["The formation energy is relative to fcc Ca, fcc Pd (ferromagnetic in r²SCAN, unlike the real metal; the moments lower that metal by about 10 meV per Pd atom), hcp Zn and rhombohedral Sb.", "No lower state came from starting with parallel or opposed spins."]}, "run_times": {"relaxation_and_ground_state": ["The learned potential PET-MAD, first guess at the structure, which DFT may not use (10 atoms): 17 s on 4 vCPUs (AMD EPYC).", "r²SCAN single point, 8 runs: from 10 s (10 atoms, 144 k-points, light settings) to 45 s (20 atoms, 72 k-points, spin-polarised, light settings) on 4 vCPUs (AMD EPYC), summing to 2.6 min.", "r²SCAN single point, 2 runs (20 atoms, 72 k-points, spin-polarised, light settings): 23 to 26 s each on 16 vCPUs (AMD EPYC).", "r²SCAN relaxation (10 atoms, 196 k-points, 4 steps): 12 s on 16 vCPUs (AMD EPYC).", "r²SCAN single point with band energies (10 atoms, 200 k-points, bands at 121 k-points): 16 s on 16 vCPUs (AMD EPYC).", "r²SCAN single point with density of states (10 atoms, 147 k-points, 1,176-point k-mesh for the density of states): 17 s on 16 vCPUs (AMD EPYC).", "r²SCAN+SOC single point with density of states (10 atoms, 147 k-points, 1,176-point k-mesh for the density of states): 58 s on 16 vCPUs (AMD EPYC).", "Together these used 52 vCPU-minutes."]}}